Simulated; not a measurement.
{"material": "amorphous Hf₇₃Al₂₇ oxide", "nominal_atomic_percent": {"Al": 9.42, "Hf": 25.48, "O": 65.1}, "how_its_cells_were_made": "The learned potential PET-MAD-S 1.6 cooled 6 melts of about 102 atoms (starting temperature 4000 to 4500 K) at 88 to 98 K/ps, with its pressure corrected to DFT's, to 45% of their starting temperature, and then to 300 K in a few ps. VASP, in r²SCAN+rVV10 without spin, then relaxed each glass's atoms and volume at 0 K. Springs kept the hot anions from pairing. So fast a quench leaves more disorder than a real glass has, and the composition may really crystallise or unmix.", "cells": 6, "density": {"method": "The volume that VASP's r²SCAN+rVV10 gave after the learned potential's quench.", "known_error": "It was 4% from the measured density (root mean square) in 45 oxide glasses and dense films.", "g_per_cm3": 8.13}, "thermal_conductivity": {"method": "Calculated by the harmonic theory of Allen and Feldman, in r²SCAN+rVV10 without spin, by our plane-wave PAW DFT code. That relaxed each cell's atoms again at its volume, to 0.003 eV/Å, and found its force constants by perturbation theory, at 500 eV and Γ. They were interpolated to 4×4×4 wavevectors, with the long-ranged forces of the Born charges. A mode's diffusivity sums its couplings to the others by the heat flux, and we gave that sum's delta function a Gaussian's standard deviation of 1.2 meV, which is four spacings of the lower half of the modes. The modes have Bose–Einstein statistics, and the structure is frozen at every temperature. Anharmonicity, the long free paths of sound waves, any electrons' heat and a film's interfaces are left out.", "known_error": "It usually reads low, and it failed its check on films. For about 55 bulk oxide glasses at room temperature, it gave a median 0.8 of the measured value, and 0.65 to 1.1 for eight in ten. About a quarter of those were measured as diffusivities, which we multiplied by our own heat capacities. For 19 oxide and nitride films the median was 0.8 too, but that range was 0.5 to 1.6, and it predicted the changes between one laboratory's films no better than assuming none. In–Zn and In–Ga–Zn oxides read 0.45 to 0.75, and no oxide of Hf or Zr could be checked. Other temperatures are nearly unchecked, and the cold values can be much lower still, as Si₃N₄'s was at 100 K.", "numerical_tests": "In tests on three to fourteen oxide cells each, other k-points, a higher cutoff or HSE06 moved the value at 300 K by under 2%. Twice the atoms moved Al₂O₃'s by 2%, and SiO₂'s by −1 ± 8%. VASP's force constants, with our own sum, agreed within 3% in two cells.", "cautions": ["Some of these results are doubtful; see the notes after them."], "at_300_k_w_per_m_k": 0.828, "its_standard_error_over_the_cells": 0.01, "by_cell_at_300_k_w_per_m_k": {"1": 0.848, "2": 0.807, "3": 0.863, "4": 0.766, "5": 0.832, "6": 0.853}, "thermal_diffusivity_at_300_k_mm2_per_s": 0.327, "by_temperature_w_per_m_k": {"100 K": 0.379, "150 K": 0.538, "200 K": 0.664, "250 K": 0.759, "300 K": 0.828, "400 K": 0.917, "500 K": 0.968, "600 K": 0.998}, "notes_on_the_results": {"cautions": ["In cell 3, some interpolated modes away from Γ are imaginary, and are left out."]}}, "minimum_thermal_conductivity": {"method": "Cahill and Pohl's formula, for comparison, with the speeds of sound from Voigt's averages of VASP's r²SCAN+rVV10 elastic constants. For those a learned potential proposed how the ions follow a strain.", "known_error": "For about 75 oxides and nitrides, the value at 300 K was a median 1.0 times the measured one, and 0.7 to 1.6 for eight in ten. Such cells' Young's moduli average about a fifth under the measured ones, so the speeds are probably a tenth low.", "longitudinal_and_transverse_speeds_km_per_s": [5.11, 2.7], "at_300_k_w_per_m_k": 0.99, "at_high_temperature_w_per_m_k": 1.1}, "thermodynamics": {"method": "Our harmonic sums over the same r²SCAN+rVV10 modes of our DFT code, at constant volume.", "known_error": "They weren't checked against measurements. They leave out anharmonicity, expansion, the glass transition and the configurational entropy.", "heat_capacity_j_per_g_k": {"100 K": 0.122, "150 K": 0.187, "200 K": 0.24, "250 K": 0.281, "300 K": 0.312, "400 K": 0.352, "500 K": 0.376, "600 K": 0.39}, "vibrational_entropy_at_300_k_j_per_k_and_mole_of_atoms": 18.6, "zero_point_energy_mev_per_atom": 73.2}, "vibrations": {"method": "Our sums over the same harmonic r²SCAN+rVV10 modes and Allen–Feldman diffusivities of our DFT code, with the cells pooled. A participation ratio is 1 where all atoms share a mode's energy equally.", "known_error": "They weren't checked against measurements. In four cells of various glasses, VASP's wavenumbers agreed within about 5 cm⁻¹ (root mean square). So small a cell describes the lowest band poorly, and overstates a localised mode's participation ratio.", "columns": ["per cent of the modes", "their mean diffusivity in mm²/s", "per cent of the conductivity at 300 K", "their mean participation ratio at Γ", "per cent of the infrared intensity at Γ, by the Born charges of every cell"], "by_wavenumber_per_cm": {"0 to 50": [1.4, 0.895, 5.3, 0.13, 0.1], "50 to 100": [7.0, 0.47, 13.7, 0.21, 0.6], "100 to 150": [9.0, 0.372, 13.6, 0.23, 1.1], "150 to 200": [8.1, 0.312, 10.0, 0.3, 3.2], "200 to 250": [7.0, 0.263, 7.1, 0.36, 5.6], "250 to 300": [6.8, 0.285, 7.0, 0.36, 8.9], "300 to 350": [7.0, 0.311, 7.5, 0.37, 10.6], "350 to 400": [6.9, 0.311, 6.9, 0.38, 9.5], "400 to 450": [7.1, 0.301, 6.4, 0.37, 10.9], "450 to 500": [6.8, 0.3, 5.7, 0.35, 10.5], "500 to 550": [6.6, 0.283, 4.7, 0.34, 10.4], "550 to 600": [6.0, 0.274, 3.8, 0.32, 8.9], "600 to 650": [4.4, 0.275, 2.5, 0.28, 5.5], "650 to 700": [4.0, 0.267, 2.0, 0.28, 3.1], "700 to 750": [3.9, 0.266, 1.7, 0.25, 3.8], "750 to 800": [3.5, 0.237, 1.2, 0.2, 2.8], "800 to 850": [2.5, 0.173, 0.6, 0.12, 2.3], "850 to 900": [1.7, 0.122, 0.2, 0.08, 1.5], "900 to 950": [0.3, 0.054, 0.0, 0.03, 0.5], "950 to 1000": [0.1, 0.08, 0.0, 0.02, 0.2]}}, "dielectric_response": {"method": "Perturbation theory in r²SCAN+rVV10 by our DFT code, on a shifted 2×2×2 mesh, with the ions' part from the harmonic modes at Γ. One soft mode can dominate that part in a cell, so these are medians over every cell.", "known_error": "These weren't themselves checked against measurements. In 356 oxide cells both constants were a median 2% above those of a method in VASP, whose static constant erred by about 25% against measured oxides. That one was 1.6 to 1.8 times too high for five of nine films with much La or Zr, and only 0.4 to 0.6 of the four highest measured constants, those of Nb₂O₅, SrTa₂O₆, LaLuO₃ and a bismuth borate.", "electronic_dielectric_constant": 4.04, "static_dielectric_constant": 16.9, "mean_born_charges_e": {"Al": 2.99, "Hf": 4.88, "O": -2.35}}, "run_times": ["r²SCAN+rVV10 relaxation, perturbation theory with a field and Allen–Feldman sums in our DFT code, 6 runs (98 to 103 atoms): 776 to 944 s each on 16 vCPUs (AMD EPYC)."]}